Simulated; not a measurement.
{"formula": "MnTe2S6", "space_group": "C2/m", "property": "surface energy and band edges", "of": {"face": "(1 0 -1)", "termination": "S, with Te at 0.61 Å beneath it as cut"}, "method": {"name": "r²SCAN+rVV10 on a slab, with HSE06 for the band edges that are marked so", "program": "dft", "known_error": "Magnets with a gap are untested, and on ten faces of other crystals ionisation energies were on average 0.8 eV too low in r²SCAN and 0.4 eV off in HSE06, and up to 1.7 and 1.1 too low."}, "notes": ["The slab was started in the crystal's magnetic order, and no other was tried at the face.", "Layers, chains or molecules can stay where the learned potential left them, with forces under the limit, so the outer atoms' moves are unsure.", "The moments are sizes, for each element's outermost atoms, however deep those lie. Each is within a sphere whose radius is about 0.4 of its atom's shortest bond, so a change in that bond at the face changes the value by that alone.", "The cut breaks only long contacts, 4.5 Te–S (3.02 Å) per nm², for the two new faces together.", "The slab's atoms weren't shaken in DFT, so any distortion that orders the orbitals at the face may have been missed. In our tests with a U on six faces whose ions have a choice of orbitals, shaking lowered two surface energies, by 12 and 23%.", "The slab is bare and stoichiometric. A learned potential (PET-OMat) chose its cut and starting positions, from which r²SCAN+rVV10 relaxed it, with its middle held. A reconstruction may have been missed.", "The values leave out spin–orbit coupling.", "The remaining notes are on the crystal's structure and ground state.", "r²SCAN+rVV10 can choose the wrong magnetic order, or give one to a crystal that really has none."], "caution": "The crystal's structure or ground state is in some doubt; see the notes after the results.", "values": {"surface_energy_J_per_m2": 0.23, "ionisation_energy_eV": 5.2, "electron_affinity_eV": 5.06, "ionisation_energy_hse06_eV": 5.36, "electron_affinity_hse06_eV": 5.11, "gap_at_face_eV": 0.14, "tensile_surface_stress_averaged_over_directions_N_per_m": 0.2, "outer_atoms_move_out_from_slab_middle_A": {"S": 0.02}, "moment_within_spheres_of_topmost_atoms_μB": {"Mn": 2.89}, "their_moment_within_spheres_in_the_crystal_μB": {"Mn": 2.93}}, "structure": {"cell": {"a": 11.765, "b": 3.617, "c": 10.646, "beta": 114.26}, "sites": [["Mn", "2a", 0, 0, 0], ["Te", "4i", 0.3439, 0, 0.6807], ["S", "4i", 0.0247, 0, 0.7966], ["S", "4i", 0.3275, 0, 0.3898], ["S", "4i", 0.3525, 0, 0.9205]], "relaxed_in": "r²SCAN+rVV10", "starting_structure": "a calculated one from the Alexandria database", "slab": {"atoms": 90, "thickness_A": 23.4, "surface_cell": {"a": 3.62, "b": 24.4, "gamma": 90.0}}}, "ground_state": {"method": "r²SCAN+rVV10", "program": "dft", "energy_above_hull_meV_per_atom": 81, "magnetic_order": "antiferromagnetic"}, "notes_on_the_results": {"notes": ["Another cut of this face gives 0.24 J/m².", "The remaining notes are on the crystal's structure and ground state.", "Calculated moments can open a gap as narrow as this crystal's in one that is really a metal, as r²SCAN's do in TaSe₂, though a real gap may also be wider."]}, "run_times": {"this_property": ["The learned potential PET-OMat, first guess at the structure, which DFT may not use (18 atoms): 11 s on 4 vCPUs (Intel Xeon).", "The learned potential PET-OMat, screening and relaxations of candidate slabs, 4 runs: from 1.7 min (at most 96 atoms, 1 face) to 8.0 min (at most 96 atoms, 14 faces) on 16 vCPUs (AMD EPYC), summing to 15 min.", "r²SCAN+rVV10 relaxation in a fixed cell, 8 runs (spin-polarised, cell with vacuum): from 47 s (54 atoms, 14 k-points, 2 steps) to 5.0 min (90 atoms, 7 k-points, 5 steps) on 16 vCPUs, summing to 16 min.", "r²SCAN+rVV10 single point, 15 runs (spin-polarised): from 15 s (18 atoms, 96 k-points) to 8.3 min (90 atoms, 16 k-points, cell with vacuum) on 16 vCPUs (Intel Xeon), summing to 27 min.", "r²SCAN+rVV10 single point with band energies, 5 runs (spin-polarised): from 10 s (18 atoms, 54 k-points, bands at 1 k-point) to 7.2 min (90 atoms, 16 k-points, bands at 15 k-points, cell with vacuum) on 16 vCPUs (Intel Xeon), summing to 20 min.", "r²SCAN+rVV10 single point with band energies (18 atoms, 20 k-points, bands at 1 k-point, spin-polarised): 18 s on 4 vCPUs (Intel Xeon).", "HSE06 single point with band energies, 6 runs (18 atoms, 20 k-points, spin-polarised): from 33 s to 64 s (both of those: bands at 5 k-points) on 16 vCPUs, summing to 5.5 min.", "PBEsol+U single point, 6 runs (18 atoms, 12 k-points, spin-polarised): 13 to 28 s each on 4 vCPUs (Intel Xeon), summing to 2.1 min.", "PBEsol+U search for the lowest filling of the orbitals (18 atoms, 12 k-points, spin-polarised, light settings): 27 s on 4 vCPUs (Intel Xeon).", "HSE06 single point, 4 runs (5 k-points, spin-polarised, cell with vacuum): from 2.0 min (36 atoms) to 14 min (54 atoms) on 16 vCPUs (Intel Xeon), summing to 33 min.", "Together these used 31 vCPU-hours.", "These runs were for 4 cuts of its faces together."]}}